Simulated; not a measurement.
{"formula": "Sc5As4Te", "space_group": "Immm", "property": "Bader charges", "method": {"name": "r²SCAN, with Bader's analysis of the density", "program": "our DFT code", "known_error": "In our tests on over 100 crystals, our DFT code's and VASP's mean charges of an element differed by 0.01 e in the median, and by about 0.3 e at most, in perchlorates, where our DFT code's match a calculation with all the electrons."}, "notes": ["A Bader charge is not an oxidation state: in a salt it's usually smaller, and in an alloy it also counts how the atoms share the space.", "Our own script averages the atoms' charges, and gives any maximum of the density on a bond between two like atoms of a non-metal or metalloid to those atoms.", "Electrons between the atoms, as in an electride, count as an atom's unless the density has a maximum there.", "The values leave out spin–orbit coupling."], "values": {"mean_charges_e": {"Sc": 1.66, "As": -1.74, "Te": -1.3}, "mean_basin_volumes_Å3": {"Sc": 11.3, "As": 30.8, "Te": 34.8}}, "structure": {"cell": {"a": 3.915, "b": 5.574, "c": 19.673}, "sites": [["Sc", "2a", 0, 0, 0], ["Sc", "4i", 0, 0, 0.1982], ["Sc", "4i", 0, 0, 0.3873], ["As", "4j", 0.5, 0, 0.0997], ["As", "4j", 0.5, 0, 0.2963], ["Te", "2d", 0.5, 0, 0.5]], "relaxed_in": "r²SCAN", "starting_structure": "a calculated one from the Alexandria database"}, "ground_state": {"method": "r²SCAN", "program": "our DFT code", "energy_above_hull_meV_per_atom": 31, "magnetic_order": "none"}, "run_times": {"this_property": ["Our DFT code, r²SCAN single point with Bader charges (10 atoms, 400 k-points): 25 s on 4 vCPUs (AMD EPYC)."]}}